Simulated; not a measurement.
{"material": "amorphous Sm₀.₉Nb₀.₁O₁.₁₆N₀.₂₉ on GaN", "family": "amorphous insulators on GaN and silicon carbide", "design": {"channel": "GaN", "host": "Sm", "guest": "Nb", "share": 0.1, "nitrogen": 0.2}, "what": "one cell of amorphous Sm₀.₉Nb₀.₁O₁.₁₆N₀.₂₉", "formula": "Nb4Sm36N12O46", "method": "Quenched from the melt with the learned potential PET-MAD, which also gave the vibrations, and relaxed with its cell in r²SCAN (our DFT code). The gap with vibrations is from one snapshot, so its difference from the gap at rest is noisy. A gap is at Γ. It passes over one filled level for every 20 anions, and up to as many empty ones that are spread over fewer than ten atoms. The optical permittivity is from r²SCAN in VASP.", "check_against_measurements": {"summary": "Barriers for holes were compared with 18 photoemission values from three groups, mostly of simple oxides on GaN. A change of insulator within one group's values was 0.63 eV off, against 1.03 eV for predicting no change, but among the metal oxides alone it was hardly better than predicting no change. Barriers for electrons failed the same check (1.6 eV off, no better than no change), and oxynitrides, the interface's own dipole and the other properties are unchecked.", "properties": {"barrier for holes": {"bar": "missed, with an error in a change of 0.63 eV, where 0.5 was allowed and predicting no change gives 1.03", "least_change_taken_as_resolved": "0.65 eV"}}, "failed": {"barrier for electrons": "an error in a change of 1.63 eV, against a bar of 0.50 and 1.60 for predicting no change"}}, "known_limit": "Against 12 measured cases on GaN and SiC, ten of this method's conduction edges were within about 0.8 eV, as often high as low. MgO's was about 3 eV too low, and that of an oxide of Al and Ti 1.5 eV too high. So a change in the barrier for electrons between insulators was no better than predicting none. Where our DFT code holds a lanthanide's 4f shell in the core, it uses pslibrary's PAW files with an added f projector. That projector was set by agreement with VASP, so a repeat in VASP isn't wholly independent.", "caveats": ["The learned potential treated Sm as Y. DFT has Sm with its 4f shell in the core, so the edges leave out any 4f levels.", "By our own rule, a cell is partly crystallised if its cations' strongest Bragg peak is over half a perfect crystal's. Glassy ones have 0.15 to 0.4 of it, and some lie between.", "The hybrid's gaps of these glasses can miss those of real films by about 2 eV either way. Silica's is 9.9 eV against a measured 8.9 (Afanas'ev and Stesmans, 2000), and MgO's barriers on GaN are 2.3 eV for holes and 0.1 for electrons, against a measured 1.2 and 2.8 (Supardan and colleagues, 2019)."], "quench_ps": 13.8, "partly_crystallised": false, "density_g_cm3": 6.647, "optical_permittivity_zz": 4.384, "gap_ev": {"r2scan": 2.567, "hse06": 3.36, "dielectric_dependent_pbe0": 3.926, "dielectric_dependent_pbe0_with_vibrations": 3.681}, "cations": {"Nb": {"anions_around": 4.5, "median_bond_angstrom": 1.934}, "Sm": {"anions_around": 5.889, "median_bond_angstrom": 2.366}}, "largest_force_left_ev_angstrom": 0.047, "structure_from_learned_potential": {"lattice_angstrom": [[11.638, 0.0, 0.0], [0.0, 11.638, 0.0], [0.0, 0.0, 11.638]], "sites_fractional": [["O", 0.3397, 0.5448, 0.3448], ["Sm", 0.3535, 0.2933, 0.9781], ["N", 0.9038, 0.4515, 0.3521], ["O", 0.7293, 0.2246, 0.2593], ["Sm", 0.7196, 0.6721, 0.0198], ["Sm", 0.8905, 0.948, 0.0774], ["N", 0.0215, 0.9557, 0.4937], ["Sm", 0.502, 0.6222, 0.2799], ["O", 0.4022, 0.0987, 0.9827], ["O", 0.1689, 0.6753, 0.8729], ["Sm", 0.8963, 0.2097, 0.9404], ["O", 0.7486, 0.3312, 0.8462], ["Sm", 0.676, 0.0449, 0.291], ["O", 0.9825, 0.325, 0.8174], ["N", 0.5708, 0.2599, 0.0004], ["Sm", 0.7253, 0.8995, 0.8178], ["Sm", 0.0833, 0.4326, 0.9576], ["Sm", 0.46, 0.801, 0.0473], ["N", 0.5061, 0.4875, 0.8676], ["Sm", 0.3918, 0.064, 0.779], ["O", 0.5691, 0.0212, 0.1282], ["O", 0.3444, 0.2354, 0.781], ["Sm", 0.086, 0.4109, 0.444], ["Nb", 0.5868, 0.0975, 0.9855], ["N", 0.1208, 0.7678, 0.6323], ["O", 0.9567, 0.3408, 0.071], ["O", 0.493, 0.1139, 0.357], ["O", 0.8162, 0.9358, 0.2422], ["O", 0.4669, 0.0394, 0.5988], ["Sm", 0.3814, 0.0823, 0.1922], ["Sm", 0.2155, 0.5593, 0.1978], ["N", 0.2168, 0.4374, 0.8019], ["Sm", 0.8294, 0.2786, 0.4114], ["N", 0.2007, 0.0841, 0.2604], ["N", 0.6904, 0.4735, 0.0689], ["N", 0.1548, 0.7451, 0.368], ["O", 0.8448, 0.8119, 0.9455], ["O", 0.7632, 0.3855, 0.5471], ["O", 0.0109, 0.2294, 0.395], ["Sm", 0.8023, 0.9278, 0.5339], ["Sm", 0.0117, 0.7116, 0.9797], ["Sm", 0.1477, 0.0345, 0.9885], ["Nb", 0.629, 0.4023, 0.9319], ["O", 0.566, 0.0186, 0.8433], ["O", 0.248, 0.2899, 0.4949], ["N", 0.0696, 0.8748, 0.0693], ["Sm", 0.1745, 0.8867, 0.2288], ["O", 0.0544, 0.5688, 0.0933], ["Sm", 0.599, 0.334, 0.1917], ["Sm", 0.8928, 0.4911, 0.1704], ["O", 0.6699, 0.6153, 0.3946], ["O", 0.4001, 0.7711, 0.6387], ["O", 0.5024, 0.3013, 0.5518], ["O", 0.7005, 0.5672, 0.6687], ["O", 0.3819, 0.6463, 0.115], ["O", 0.0253, 0.0888, 0.8529], ["O", 0.8517, 0.6789, 0.151], ["Sm", 0.5487, 0.6632, 0.7399], ["Sm", 0.1009, 0.5736, 0.7133], ["O", 0.955, 0.5602, 0.8535], ["O", 0.4413, 0.7539, 0.3944], ["O", 0.619, 0.761, 0.8949], ["Nb", 0.0488, 0.7955, 0.4835], ["O", 0.8809, 0.7551, 0.4588], ["O", 0.5346, 0.4279, 0.3339], ["Sm", 0.146, 0.1191, 0.453], ["O", 0.8623, 0.9564, 0.7035], ["Sm", 0.518, 0.8622, 0.523], ["Sm", 0.1418, 0.2361, 0.7816], ["O", 0.6107, 0.7404, 0.1584], ["Sm", 0.8355, 0.5662, 0.4862], ["O", 0.2619, 0.4496, 0.0464], ["O", 0.6562, 0.8345, 0.6488], ["O", 0.1429, 0.1189, 0.6395], ["Sm", 0.3345, 0.3954, 0.649], ["N", 0.168, 0.3918, 0.2728], ["Sm", 0.3438, 0.3532, 0.3405], ["O", 0.4123, 0.2719, 0.1755], ["Sm", 0.7559, 0.7618, 0.2939], ["O", 0.7519, 0.0644, 0.968], ["O", 0.3333, 0.9086, 0.133], ["O", 0.6613, 0.8914, 0.404], ["O", 0.9707, 0.5005, 0.599], ["O", 0.9827, 0.1082, 0.0805], ["Sm", 0.2664, 0.7975, 0.7677], ["Sm", 0.332, 0.569, 0.925], ["Sm", 0.0484, 0.9738, 0.6992], ["Sm", 0.305, 0.6633, 0.4918], ["O", 0.2064, 0.5159, 0.5617], ["Nb", 0.5445, 0.1511, 0.5077], ["O", 0.4481, 0.5432, 0.6073], ["O", 0.4008, 0.7389, 0.8793], ["O", 0.1753, 0.2313, 0.9845], ["Sm", 0.8455, 0.4455, 0.7323], ["Sm", 0.595, 0.4699, 0.5198], ["O", 0.2319, 0.9712, 0.819], ["Sm", 0.079, 0.2359, 0.1952], ["N", 0.6993, 0.1158, 0.4891]]}, "structure_after_r2scan": {"lattice_angstrom": [[11.871, 0.184, -0.136], [0.184, 12.133, -0.341], [-0.136, -0.341, 11.614]], "sites_fractional": [["O", 0.3521, 0.5356, 0.3542], ["Sm", 0.3635, 0.2954, 0.9677], ["N", 0.9043, 0.4462, 0.3507], ["O", 0.7434, 0.2249, 0.258], ["Sm", 0.7215, 0.6699, 0.995], ["Sm", 0.8851, 0.9543, 0.0792], ["N", 0.0423, 0.9491, 0.4765], ["Sm", 0.5037, 0.6126, 0.2633], ["O", 0.4067, 0.0973, 0.9675], ["O", 0.1657, 0.6754, 0.8851], ["Sm", 0.8821, 0.2068, 0.93], ["O", 0.7409, 0.3238, 0.8365], ["Sm", 0.674, 0.0549, 0.2826], ["O", 0.9744, 0.3209, 0.8141], ["N", 0.5821, 0.2513, 0.976], ["Sm", 0.7302, 0.9012, 0.8066], ["Sm", 0.0823, 0.423, 0.9676], ["Sm", 0.4634, 0.8059, 0.0504], ["N", 0.4682, 0.441, 0.8708], ["Sm", 0.3773, 0.0567, 0.7567], ["O", 0.5704, 0.0331, 0.1166], ["O", 0.3427, 0.2307, 0.7714], ["Sm", 0.0945, 0.4048, 0.4622], ["Nb", 0.5816, 0.0974, 0.9643], ["N", 0.1244, 0.7635, 0.6247], ["O", 0.9455, 0.3385, 0.0702], ["O", 0.4921, 0.128, 0.3502], ["O", 0.8246, 0.941, 0.2577], ["O", 0.4748, 0.0452, 0.5804], ["Sm", 0.3818, 0.0906, 0.1773], ["Sm", 0.2078, 0.5579, 0.2175], ["N", 0.2072, 0.4331, 0.8058], ["Sm", 0.8246, 0.2907, 0.422], ["N", 0.196, 0.0911, 0.2517], ["N", 0.6702, 0.4713, 0.0668], ["N", 0.1626, 0.7343, 0.3605], ["O", 0.8471, 0.8095, 0.9362], ["O", 0.7509, 0.4293, 0.5569], ["O", 0.0081, 0.2274, 0.4129], ["Sm", 0.8365, 0.9586, 0.4915], ["Sm", 0.0073, 0.7083, 0.9972], ["Sm", 0.1424, 0.0415, 0.9945], ["Nb", 0.6231, 0.4138, 0.9138], ["O", 0.5654, 0.025, 0.8138], ["O", 0.2463, 0.2848, 0.5062], ["N", 0.0656, 0.8817, 0.0752], ["Sm", 0.1797, 0.8907, 0.2304], ["O", 0.0458, 0.561, 0.107], ["Sm", 0.606, 0.3231, 0.1718], ["Sm", 0.8771, 0.491, 0.1666], ["O", 0.6775, 0.6185, 0.3898], ["O", 0.3974, 0.7892, 0.6493], ["O", 0.4988, 0.3106, 0.5337], ["O", 0.6836, 0.5483, 0.8311], ["O", 0.3724, 0.6569, 0.1223], ["O", 0.0217, 0.0919, 0.8426], ["O", 0.8499, 0.6803, 0.1408], ["Sm", 0.5391, 0.6768, 0.7551], ["Sm", 0.0998, 0.5722, 0.7216], ["O", 0.9563, 0.5574, 0.866], ["O", 0.4538, 0.7393, 0.4027], ["O", 0.6106, 0.7927, 0.9113], ["Nb", 0.0592, 0.7913, 0.4729], ["O", 0.8954, 0.7593, 0.4449], ["O", 0.5414, 0.4256, 0.3181], ["Sm", 0.1589, 0.1188, 0.4536], ["O", 0.8634, 0.952, 0.6757], ["Sm", 0.5318, 0.8572, 0.529], ["Sm", 0.1416, 0.2345, 0.7756], ["O", 0.6095, 0.7348, 0.1551], ["Sm", 0.8467, 0.5745, 0.4804], ["O", 0.26, 0.4483, 0.0594], ["O", 0.6492, 0.7885, 0.661], ["O", 0.1794, 0.091, 0.6448], ["Sm", 0.3467, 0.3968, 0.6692], ["N", 0.1688, 0.3879, 0.2845], ["Sm", 0.3514, 0.3463, 0.343], ["O", 0.4157, 0.2735, 0.1664], ["Sm", 0.7511, 0.7645, 0.2892], ["O", 0.7487, 0.0545, 0.9552], ["O", 0.328, 0.9185, 0.1223], ["O", 0.6665, 0.9044, 0.4065], ["O", 0.9687, 0.4947, 0.6056], ["O", 0.9745, 0.1119, 0.0756], ["Sm", 0.2607, 0.7926, 0.7814], ["Sm", 0.3243, 0.5638, 0.9402], ["Sm", 0.0568, 0.9667, 0.6957], ["Sm", 0.3119, 0.663, 0.503], ["O", 0.2174, 0.5169, 0.5718], ["Nb", 0.5445, 0.1595, 0.5037], ["O", 0.4546, 0.553, 0.62], ["O", 0.4025, 0.7205, 0.8837], ["O", 0.1761, 0.2325, 0.9742], ["Sm", 0.8445, 0.4461, 0.7499], ["Sm", 0.5809, 0.4811, 0.4975], ["O", 0.2262, 0.9638, 0.8292], ["Sm", 0.0607, 0.2413, 0.208], ["N", 0.6989, 0.1363, 0.4856]]}, "run_times": ["r²SCAN and HSE06 on the channel's crystal in our DFT code (4 atoms): 11 s on 16 vCPUs (Intel Xeon).", "melt, quench and vibrations of the glass with PET-MAD, 6 runs (98 atoms): 893 to 1,673 s each on 4 vCPUs (Intel Xeon).", "r²SCAN relaxation of the glass in our DFT code, 6 runs (98 atoms): 257 to 866 s each on 16 vCPUs (AMD EPYC, Intel Xeon).", "levels of the glass in our DFT code, once with HSE06 and twice with dielectric-dependent PBE0, 6 runs (98 atoms): 407 to 1,509 s each on 16 vCPUs (Intel Xeon).", "melt and quench of the insulator on the channel with PET-MAD, 10 runs (279 atoms): 781 to 1,547 s each on 16 vCPUs (AMD EPYC, Intel Xeon).", "r²SCAN relaxation of the stack in our DFT code, 10 runs (369 atoms): 558 to 919 s each on 16 vCPUs (AMD EPYC, Intel Xeon)."]}